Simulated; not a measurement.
{"material": "amorphous SiO₂/largely crystalline HfO₂ with an oxide layer of 75% Dy and 25% Sr", "family": "dipole layers between amorphous silica and largely crystalline hafnia", "design": {"dopant": "Dy", "codopant": "Sr", "share": 25}, "added_cations_1e14_per_cm2": {"Dy": 5.44, "Sr": 1.81}, "method": "Learned potentials made this structure. NEP89 quenched the two films, and PET-MAD relaxed them, and then, with every mass set to 25 u, melted the middle of the stack at 5000 K, held it at 3200 K for 4.5 ps, cooled it to 1400 K in 9 ps and then to 100 K, and relaxed it. r²SCAN in our DFT code at 500 eV (PAW, Γ point, dipole correction) then relaxed it for up to 12 steps, towards 0.12 eV/Å. Atoms tagged 0 stayed where the potentials put them, and those tagged 2 moved as one body. The undoped stacks' and crystalline oxides' values were calculated beforehand in our DFT code, with the same PAW files. A threshold shift is the vacuum step of a blank, which is the same stack with a layer of HfO₂, less this stack's. The learned potential is poor for open 4f shells, so it melted Y in place of Dy, and only the DFT relaxation tells the two apart. There Dy is trivalent, with its 4f electrons held in the core, so their levels are left out of the gap.", "check_against_measurements": "This method missed its check: for six elements, differences between mean shifts were 0.32 V off, where 0.25 was allowed and predicting no change gives 0.44. That supports a large change's direction, and not its size. The other quantities are unchecked. Measured with Dy alone, in other stacks: about −0.25 V from a 1 nm cap, of which an unknown share reached the interface (Van Elshocht et al., Journal of Vacuum Science and Technology B 27, 209, 2009). Measured with Sr alone, in other stacks: the most negative of five caps of unknown dose (Kirsch et al., Applied Physics Letters, 2008), whose shifts were 0.25 to 0.6 V in size (Sivasubramani et al., VLSI Symposium 2007).", "limits": "There is no silicon channel, gate metal or fixed charge, and the layer was put at the interface by hand. The potentials have no explicit long-range electrostatics. PET-MAD's energies favour large dipoles more than r²SCAN's do, so it probably exaggerates differences between layers. The slab's free faces can set its gap. The melt's height is fixed by an assumed volume for each oxide, which the added thickness mostly repeats.", "note": "This is one small glass. Its step scatters from glass to glass by 0.6 to 1.2 V, depending on the layer, so only the mean of many is a prediction. A state's shares are as our DFT code divides it among the atoms, and another division would give other shares.", "caution": "Some of these results are doubtful; see the notes after them.", "zero_of_the_shifts": "The blank only adds HfO₂ to HfO₂, which should shift nothing, yet its vacuum step lies 0.26 ± 0.05 V from that of the stack with no layer, for an unknown cause. So the zero of these shifts is unsure by about that much, and those from the blank were mostly more negative than the measured ones.", "threshold_shift_of_all_cells_V": {"mean": -0.654, "standard_error": 0.077, "cells": 128, "mean_from_the_stack_with_no_layer": -0.39}, "r2SCAN": {"vacuum_step_hafnia_less_silica_eV": -1.721, "slab_gap_eV": 3.953, "highest_filled_state_shares": {"O": 0.94, "Si": 0.04, "Hf": 0.0, "Dy": 0.0, "Sr": 0.01}, "lowest_empty_state_shares": {"O": 0.44, "Si": 0.0, "Hf": 0.51, "Dy": 0.03, "Sr": 0.02}, "threshold_shift_V": 0.382, "largest_force_left_eV_per_angstrom": 0.11, "dopants": {"Dy": {"effective_coordination_number": 4.96, "oxygen_bond_angstrom": 2.221, "share_of_its_oxygens_on_Si": 0.64, "share_of_its_oxygens_on_Hf": 0.36}, "Sr": {"effective_coordination_number": 5.58, "oxygen_bond_angstrom": 2.522, "share_of_its_oxygens_on_Si": 0.69, "share_of_its_oxygens_on_Hf": 0.46}}, "Si_O_Si_bridges": 39, "oxygens_on_one_Si": 19, "O_O_bonds": 0}, "structure_from_the_learned_potentials": {"cell_angstrom": [10.5, 10.5, 29.0], "elements": "O Si O O O O Si O O O Si O O O Si O O Si O Si O Si O O O Si O Si Si O Si Si O O O O Si O O O O O Si O O O O O Si Si Si Si O O O O O O O O Si O O Si Si Si O O Si O Si O Hf O O O Hf Hf Hf O O O Hf Hf O O O Hf Hf O O Hf O O O O Hf O O Hf Hf Hf O O O O O O Hf O Hf O O O O O Hf O Hf Hf O Hf O Hf O O O O O O Hf O Hf O O O O O Hf Hf O O O O Dy Dy O O O O O O Dy Dy O O O Dy O Sr Dy Sr O", "tags": "1010111101100101101110101000101111011100001000010010101001000001011011002222222111221221121211111221122211222111212121212121212122112212121112111111111111111111111", "positions_angstrom": [[7.023, 6.766, 12.511], [9.276, 6.598, 8.801], [1.317, 10.387, 10.277], [2.996, 5.014, 5.084], [7.992, 2.773, 11.107], [2.389, 1.441, 15.566], [8.457, 6.402, 11.843], [2.225, 9.093, 15.891], [1.563, 6.036, 6.815], [8.547, 6.315, 10.22], [0.238, 0.845, 11.042], [9.256, 2.443, 7.368], [2.486, 1.594, 8.808], [0.187, 0.145, 15.366], [8.118, 1.306, 7.257], [8.968, 4.919, 12.405], [5.118, 2.9, 11.248], [5.619, 5.34, 8.355], [3.742, 0.698, 11.064], [2.808, 0.355, 9.809], [6.907, 3.769, 13.477], [3.418, 9.474, 7.338], [5.168, 0.928, 13.227], [8.483, 7.932, 8.282], [1.676, 2.278, 19.707], [4.455, 5.193, 5.787], [5.246, 6.572, 5.424], [1.819, 4.564, 6.151], [6.511, 0.666, 16.462], [4.248, 5.209, 7.445], [9.474, 0.674, 16.552], [1.313, 3.721, 10.137], [9.212, 2.671, 13.601], [4.707, 5.305, 15.792], [0.328, 7.123, 8.747], [8.205, 8.939, 14.339], [1.722, 0.124, 16.159], [2.944, 3.837, 10.145], [0.644, 3.569, 8.655], [4.739, 2.2, 7.501], [10.146, 8.079, 6.373], [4.772, 8.794, 6.762], [1.583, 7.619, 15.384], [6.522, 4.073, 7.836], [7.016, 1.912, 6.223], [3.622, 9.763, 8.941], [6.17, 6.789, 7.883], [9.231, 0.636, 10.425], [5.922, 2.996, 6.745], [5.887, 7.631, 6.509], [7.754, 1.361, 10.277], [8.675, 8.676, 6.857], [0.796, 2.393, 11.024], [8.685, 10.321, 6.906], [0.844, 5.024, 10.914], [0.257, 4.085, 6.048], [2.465, 3.141, 6.672], [9.731, 7.274, 12.354], [2.119, 8.528, 7.191], [7.323, 1.287, 8.672], [10.026, 3.853, 7.502], [3.101, 0.407, 6.605], [5.366, 3.873, 5.485], [4.303, 4.276, 10.928], [0.922, 7.451, 7.254], [8.234, 3.446, 12.592], [6.49, 0.637, 11.022], [9.201, 5.213, 7.902], [5.114, 1.343, 11.71], [5.242, 5.18, 9.91], [3.167, 1.871, 7.353], [7.318, 8.254, 6.019], [9.682, 2.363, 22.387], [8.327, 9.367, 23.847], [3.076, 5.863, 23.857], [8.326, 5.863, 23.848], [9.694, 5.862, 22.38], [7.025, 4.11, 23.486], [9.694, 9.364, 22.378], [9.388, 5.835, 20.289], [4.198, 9.272, 20.194], [6.862, 9.354, 19.93], [1.78, 7.613, 23.487], [7.032, 7.614, 23.478], [1.614, 5.771, 20.129], [8.268, 0.627, 21.897], [5.877, 2.365, 23.915], [0.085, 2.618, 18.497], [7.926, 7.56, 19.764], [3.018, 4.106, 21.906], [1.416, 4.236, 18.04], [1.772, 0.615, 23.494], [9.354, 4.256, 18.273], [4.085, 5.801, 20.27], [6.846, 5.896, 19.718], [6.798, 7.754, 17.924], [5.4, 9.256, 18.444], [0.624, 2.363, 23.916], [5.547, 4.111, 22.102], [5.367, 2.417, 18.46], [2.884, 4.14, 19.778], [4.442, 5.864, 22.384], [0.298, 4.111, 22.104], [5.886, 5.868, 23.907], [1.354, 0.253, 17.776], [9.432, 2.46, 20.248], [3.031, 7.615, 21.902], [5.546, 0.617, 22.102], [4.43, 2.365, 22.393], [4.165, 2.406, 20.23], [2.816, 0.57, 19.781], [4.062, 3.99, 18.103], [5.888, 9.362, 23.908], [5.724, 2.066, 16.398], [5.557, 7.615, 22.09], [9.367, 9.601, 17.096], [7.025, 0.616, 23.485], [6.861, 2.37, 19.921], [4.442, 9.365, 22.386], [0.192, 9.135, 18.628], [3.068, 2.366, 23.875], [2.956, 7.504, 19.775], [8.269, 4.104, 21.898], [7.924, 4.182, 19.77], [0.635, 5.867, 23.911], [1.683, 9.428, 20.013], [3.076, 9.366, 23.858], [9.273, 1.06, 18.26], [0.298, 0.618, 22.103], [3.017, 0.627, 21.907], [5.763, 5.86, 17.467], [4.305, 7.514, 18.205], [1.774, 4.11, 23.493], [8.319, 2.365, 23.866], [1.392, 7.547, 18.381], [0.309, 7.614, 22.094], [6.664, 4.048, 18.012], [8.282, 7.616, 21.893], [8.001, 0.646, 19.812], [0.237, 5.859, 18.718], [9.408, 9.425, 20.173], [0.634, 9.361, 23.909], [6.72, 0.562, 18.124], [9.385, 7.408, 18.323], [5.691, 5.446, 13.744], [2.761, 4.33, 16.105], [10.174, 2.248, 16.432], [1.5, 4.107, 14.265], [7.155, 5.963, 15.979], [1.74, 7.602, 13.751], [10.442, 7.652, 15.492], [2.128, 6.33, 16.13], [0.886, 5.705, 12.861], [10.167, 8.991, 13.6], [4.19, 0.568, 18.322], [8.003, 0.952, 15.835], [0.276, 0.408, 12.599], [0.721, 2.098, 14.102], [4.1, 5.103, 12.305], [7.952, 3.544, 15.817], [8.328, 7.858, 16.177], [6.066, 9.348, 13.538], [5.864, 9.724, 16.177]]}, "structure_after_r2SCAN": {"cell_angstrom": [10.5, 10.5, 29.0], "elements": "O Si O O O O Si O O O Si O O O Si O O Si O Si O Si O O O Si O Si Si O Si Si O O O O Si O O O O O Si O O O O O Si Si Si Si O O O O O O O O Si O O Si Si Si O O Si O Si O Hf O O O Hf Hf Hf O O O Hf Hf O O O Hf Hf O O Hf O O O O Hf O O Hf Hf Hf O O O O O O Hf O Hf O O O O O Hf O Hf Hf O Hf O Hf O O O O O O Hf O Hf O O O O O Hf Hf O O O O Dy Dy O O O O O O Dy Dy O O O Dy O Sr Dy Sr O", "tags": "1010111101100101101110101000101111011100001000010010101001000001011011002222222111221221121211111221122211222111212121212121212122112212121112111111111111111111111", "positions_angstrom": [[7.03, 6.769, 12.436], [9.276, 6.598, 8.801], [1.304, 10.388, 10.223], [2.996, 5.014, 5.084], [7.938, 2.844, 10.956], [2.239, 1.426, 15.462], [8.465, 6.368, 11.796], [2.095, 9.049, 15.89], [1.563, 6.036, 6.815], [8.502, 6.286, 10.179], [0.228, 0.856, 10.971], [9.256, 2.443, 7.368], [2.486, 1.594, 8.808], [0.083, 0.036, 15.197], [8.118, 1.306, 7.257], [8.948, 4.89, 12.368], [5.062, 2.916, 11.236], [5.619, 5.34, 8.355], [3.735, 0.695, 11.064], [2.807, 0.356, 9.801], [6.793, 3.791, 13.293], [3.418, 9.474, 7.338], [5.186, 0.934, 13.22], [8.483, 7.932, 8.282], [1.491, 2.152, 19.464], [4.455, 5.193, 5.787], [5.246, 6.572, 5.424], [1.819, 4.564, 6.151], [6.31, 0.51, 16.124], [4.248, 5.209, 7.445], [9.272, 0.561, 16.278], [1.295, 3.734, 10.126], [9.026, 2.562, 13.448], [4.611, 5.177, 15.616], [0.328, 7.123, 8.747], [8.216, 8.914, 14.109], [1.58, 0.094, 16.025], [2.92, 3.842, 10.1], [0.644, 3.569, 8.655], [4.739, 2.2, 7.501], [10.146, 8.079, 6.373], [4.772, 8.794, 6.762], [1.53, 7.591, 15.245], [6.522, 4.073, 7.836], [7.016, 1.912, 6.223], [3.622, 9.763, 8.941], [6.17, 6.789, 7.883], [9.209, 0.658, 10.394], [5.922, 2.996, 6.745], [5.887, 7.631, 6.509], [7.735, 1.38, 10.25], [8.675, 8.676, 6.857], [0.775, 2.402, 11.001], [8.685, 10.321, 6.906], [0.813, 5.05, 10.862], [0.257, 4.085, 6.048], [2.465, 3.141, 6.672], [9.762, 7.222, 12.249], [2.119, 8.528, 7.191], [7.323, 1.287, 8.672], [10.026, 3.853, 7.502], [3.101, 0.407, 6.605], [5.366, 3.873, 5.485], [4.257, 4.291, 10.896], [0.922, 7.451, 7.254], [8.145, 3.454, 12.464], [6.486, 0.663, 11.03], [9.201, 5.213, 7.902], [5.089, 1.374, 11.716], [5.225, 5.19, 9.906], [3.167, 1.871, 7.353], [7.318, 8.254, 6.019], [9.482, 2.193, 22.075], [8.127, 9.197, 23.536], [2.876, 5.693, 23.545], [8.126, 5.692, 23.537], [9.494, 5.692, 22.068], [6.825, 3.94, 23.174], [9.494, 9.194, 22.066], [9.194, 5.675, 19.987], [4.011, 9.112, 19.877], [6.668, 9.21, 19.641], [1.58, 7.442, 23.175], [6.831, 7.443, 23.166], [1.43, 5.598, 19.847], [8.068, 0.457, 21.585], [5.677, 2.195, 23.603], [-0.076, 2.452, 18.205], [7.764, 7.434, 19.451], [2.818, 3.935, 21.594], [1.244, 4.089, 17.736], [1.572, 0.445, 23.182], [9.179, 4.099, 17.978], [3.913, 5.629, 19.959], [6.685, 5.764, 19.359], [6.674, 7.663, 17.618], [5.223, 9.114, 18.13], [0.424, 2.193, 23.605], [5.347, 3.941, 21.79], [5.185, 2.252, 18.162], [2.69, 3.962, 19.482], [4.242, 5.693, 22.073], [0.098, 3.94, 21.792], [5.686, 5.698, 23.595], [1.11, 0.259, 17.621], [9.256, 2.3, 19.947], [2.831, 7.445, 21.591], [5.346, 0.447, 21.79], [4.23, 2.194, 22.082], [3.982, 2.214, 19.933], [2.618, 0.422, 19.477], [3.865, 3.773, 17.833], [5.688, 9.192, 23.596], [5.541, 1.923, 16.114], [5.357, 7.445, 21.779], [9.195, 9.502, 16.871], [6.825, 0.446, 23.174], [6.674, 2.196, 19.629], [4.242, 9.195, 22.074], [0.045, 8.952, 18.332], [2.868, 2.196, 23.563], [2.797, 7.33, 19.465], [8.069, 3.934, 21.586], [7.749, 4.011, 19.459], [0.435, 5.697, 23.599], [1.511, 9.25, 19.708], [2.876, 9.196, 23.547], [8.98, 1.028, 17.922], [0.098, 0.447, 21.791], [2.817, 0.457, 21.596], [5.668, 5.767, 17.244], [4.179, 7.338, 17.918], [1.573, 3.94, 23.181], [8.118, 2.195, 23.554], [1.244, 7.353, 18.08], [0.109, 7.444, 21.782], [6.479, 3.888, 17.744], [8.082, 7.445, 21.581], [7.797, 0.49, 19.494], [0.061, 5.686, 18.44], [9.233, 9.263, 19.85], [0.434, 9.19, 23.598], [6.512, 0.385, 17.802], [9.236, 7.25, 18.022], [5.637, 5.48, 13.657], [2.678, 4.187, 15.863], [9.981, 2.139, 16.13], [1.403, 4.021, 14.06], [7.052, 5.853, 15.721], [1.716, 7.726, 13.619], [10.387, 7.552, 15.327], [2.106, 6.229, 15.804], [0.964, 5.734, 12.802], [10.198, 8.964, 13.427], [3.976, 0.396, 18.003], [7.816, 0.8, 15.526], [0.256, 0.396, 12.511], [0.544, 2.069, 13.98], [3.99, 5.133, 12.252], [7.749, 3.38, 15.599], [8.229, 7.751, 15.886], [6.202, 9.328, 13.083], [5.698, 9.558, 15.838]]}, "notes_on_the_results": {"known_limit": "Where our DFT code holds a lanthanide's 4f shell in the core, it uses pslibrary's PAW files with an added f projector. That projector was set by agreement with VASP, so a repeat in VASP isn't wholly independent. "}, "run_times": ["melt and quench of 2 cells with the learned potential PET-MAD, 64 runs (163 atoms): 3,008 to 5,317 s each on 4 vCPUs (AMD EPYC, Intel Xeon).", "r²SCAN relaxation in our DFT code, 128 runs (163 atoms): 132 to 800 s each on 16 vCPUs (AMD EPYC, Intel Xeon).", "HSE06 single point in our DFT code, 4 runs (163 atoms): 485 to 1,202 s each on 16 vCPUs (AMD EPYC, Intel Xeon)."]}